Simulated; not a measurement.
{"formula": "Y3Cu3Sb4", "space_group": "I-43d", "property": "point defect", "of": {"defect": "Cu vacancy"}, "method": {"name": "r²SCAN supercell at one k-point, searched from several starting structures in PBEsol, corrected for its size, and set against HSE06's band edges", "program": "VASP 6.6.1, with our DFT code for the band edges and the permittivity, and pydefect 0.10.1 for the correction"}, "caution": "Some of these results are doubtful; see the notes after them.", "values": {"host_band_gap_eV": 0.63, "stable_charges": [0, -1], "transition_levels": [{"charges": "0/-1", "above_valence_band_eV": 0.01, "below_conduction_band_eV": 0.61, "kind": "shallow acceptor"}], "formation_energy_with_fermi_level_at_valence_band_top_eV": {"0": 0.64, "-1": 0.65}, "formation_energy_with_fermi_level_in_mid_gap_eV": 0.34, "growth_for_these_energies": {"favours_the_defect": "most", "chemical_potentials_from_elements_at_0_K_eV": {"Cu": 0.0}, "in_equilibrium_with": ["the phases into which the crystal would decompose, in its place", "elemental Cu"]}}, "structure": {"cell": {"a": 9.569}, "sites": [["Y", "12a", 0.375, 0, 0.25], ["Cu", "12b", 0.875, 0, 0.25], ["Sb", "16c", 0.0782, 0.0782, 0.0782]], "relaxed_in": "r²SCAN", "starting_structure": "a calculated one from the Materials Project"}, "ground_state": {"method": "r²SCAN", "program": "our DFT code", "energy_above_hull_meV_per_atom": 8, "magnetic_order": "none"}, "notes_on_the_results": {"notes": ["Charges from +1 to −1 were calculated, in a supercell of 60 atoms whose images lie 9.6 Å apart. There, at one mean-value k-point, away from Γ, VASP relaxed five defect structures with PBEsol, and then, with r²SCAN, the best at each charge that the defect held. A relaxation stops, often at its first step in the second functional, once it is predicted to gain under 4 meV more in the first or 8 meV in the second, and that gain is counted. One that runs out of steps may have up to 50 meV left. The size correction (after Kumagai and Oba) uses a static permittivity of 28, from our DFT code's perturbation theory with r²SCAN. That functional gives this crystal a direct gap of only 0.48 eV, so the permittivity is a rough one, from a coarse k-mesh that avoids the points of high symmetry.", "Aligned by the mean electrostatic potential, HSE06's valence-band top lies 0.18 eV below r²SCAN's, and its conduction-band bottom 0.02 eV above r²SCAN's, whose gap is 0.44 eV with the supercell's settings. These values leave out spin–orbit coupling, which narrows the ground state's gap by 0.09 eV. Unless it is said below, a deep level stays put while those edges move, so its depth changes by that edge's shift.", "The level (0/−1) is shallow: no deeper state of its hole was found by a search that began in PBEsol, and a hydrogen-like model with a calculated band mass of 0.74 free-electron masses binds it by roughly 0.013 eV.", "At a charge of −1, its 4 nearest Sb (at first 2.65 Å away) move by under 0.05 Å on average, and its 4 nearest Y (at first 2.93 Å away) move about 0.15 Å inwards.", "These energies put the crystal 8 meV per atom above its competing phases of other formulas, which is within the functional's error, so it is taken as level with them, which narrows the chemical potentials' range or fixes them.", "The remaining notes are on the crystal's structure and ground state.", "In r²SCAN, a gap as narrow as this crystal's is often half the real one, or less."], "on_the_method": {"known_error": "This sort of defect wasn't checked systematically, but donors' levels deeper than 0.1 eV were 0.4 eV from measured ones on average, and anion vacancies' 0.6 eV; formation energies were 0.5 eV off for Schottky and Frenkel pairs, nearly all in halides, and a like calculation of neutral oxygen vacancies was 0.8 eV off."}}, "run_times": {"this_property": ["Our DFT code, r²SCAN single point (20 atoms, 3×3×3 k-mesh): 8 s on 4 vCPUs (Intel Xeon 6975P-C).", "Our DFT code, HSE06 single point with band energies (20 atoms, 32 k-points, bands at 1 k-point): 2.5 min on 16 vCPUs (AMD EPYC).", "Our DFT code, r²SCAN single point with band energies (20 atoms, 4×4×4 k-mesh, bands at 4 k-points): 22 s on 4 vCPUs (AMD EPYC).", "Our DFT code, r²SCAN DFPT permittivity and Born charges with their ground state (20 atoms, 3×3×3 k-mesh): 4.9 min on 16 vCPUs (AMD EPYC).", "Our DFT code, r²SCAN DFPT Γ-point phonons with their ground state (20 atoms, 3×3×3 k-mesh): 21 min on 16 vCPUs (AMD EPYC).", "pydefect, finite-size charge corrections, 4 runs: 2 s each on 4 vCPUs (Intel Xeon), summing to 8 s.", "Its runs, timed or not, include those on the perfect crystal, and any on an element, but not those behind its hull of competing phases."]}}